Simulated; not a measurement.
{"material": "amorphous Ta₂O₅", "defect": "Bi in place of Ta", "method": "These results are calculated by density functional theory, in the hybrid HSE06 unless a key names another functional. The film is modelled by 6 periodic cells, with no surface, which were chosen from 8 for a low energy and a wide gap. First the learned potential PET-MAD-S 1.6 quenched them from the melt at about 70 K/ps, with springs to keep hot anions from pairing. r²SCAN then aged each by keeping whichever of over 100 local disturbances lowered it, and r²SCAN+rVV10 relaxed it to zero stress. Plain r²SCAN then relaxed its atoms once more. Each site is a random Ta atom of a cell. The film only relaxes about the defect, and isn't melted or annealed with it, so an impurity that was there during growth may be bonded otherwise. Our plane-wave PAW DFT code relaxed each charge at fixed volume and spin, first in r²SCAN (500 eV) from distorted starts and from the neighbouring charges' structures, and then in HSE06 (450 eV) from the best of those, at Γ. Spin–orbit coupling and zero-point motion are left out. Charged cells have Kumagai and Oba's correction, and vertical levels that of Gake et al., both in our own code, with the film's dielectric constants from perturbation theory in r²SCAN, at Γ in one to three of its cells.", "known_error": "In our tests, mostly on vacancies, H and main-group guests in oxides and nitrides, a site's thermodynamic level in HSE06 moved by 0.05 eV in VASP at the same structures (root mean square), by 0.2 in a cell four times as large, and by 0.2 with 60% more starts, which moved a mean of six sites by 0.1. Most hardly moved, and a few by 1 eV or more. Those starts moved HSE06's vertical levels by 0.4 eV, and formation energies in both HSE06 and r²SCAN by 0.2, apart from two sites in Si₃N₄. Where we compared them, HSE06's gaps of such cells lay from about 1.5 eV under measured ones (SiO₂ and AlN) to about 1 over (Nb₂O₅), so whether a level near an edge is in a real film's gap isn't settled.", "check_against_measurements": "In HSE06, eleven vertical levels in amorphous oxides were 0.9 eV from measured absorption, photoemission and detrapping energies (root mean square), which misses our bar of 0.6, though an absorption also has the attraction that these leave out. The error in a change was 1.2 eV, against 2.1 for predicting none. HSE06's thermodynamic levels in two silicate glasses failed against redox potentials in melts: under 80% of pairs were in order, and changes were worse than predicting none. A melt compensates each charge and these cells don't, and the errors follow the defect's charge, by about 1 eV for each unit.", "definitions": "A level is the Fermi level at which two relaxed charges are equal in energy, whatever barrier lies between them. A vertical level keeps the atoms of its first charge, and has no attraction between electron and hole. Each method's edges are its own highest filled and lowest empty levels of the same cell with nothing added. They can be tail states, and they and the film's own traps can lie on the miscoordinated atoms that a fast quench leaves. U is the level at which a charge gains an electron less that at which it loses one. It is given only at sites where every carrier is on or beside the defect, and the spin on the Bi changes in both steps with no bond between anions made or broken, so its mean needn't be the difference of the mean levels. A carrier counts as spread if under about half of it lies in a sphere of 15 atoms' volume. So small a cell can't hold a shallow, hydrogen-like state. A state with no unpaired electron is spin-restricted. Each method has its own state of each charge, which is the lowest that it found, except that one with a spread carrier has to be 0.7 eV lower to count, and one with a carrier trapped elsewhere 0.5 eV. Charges that weren't tried can be lower, as the film itself can trap further carriers. A bond is any contact within 0.45 Å of the covalent radii's sum that no third atom bridges at over 80°. Formation energies have the Fermi level at the method's own valence edge, and exchange atoms with rhombohedral Bi and bcc Ta. They leave out what the glass itself gained, where undoing the defect shows a gain. If the Bi held all the change, its formal valence would be the charge plus 5. An atom's spin or share is that in its Voronoi cell.", "charges_tried": ["+1", "0", "−1", "−2", "−3"], "site": "6 of 6", "place_angstrom": [7.74, 7.66, 6.42], "bonds_of_the_Ta_that_was_there_in_r2scan": "O at 1.83, O at 1.91, O at 1.94, O at 1.94, O at 2.06 Å", "the_host_cells_atoms_by_number_of_bonds_in_r2scan": {"O": {"2": 54, "3": 21}, "Ta": {"4": 1, "5": 9, "6": 18, "7": 2}}, "structure_before_relaxing_made_from_the_r2scan_host": {"lattice_angstrom": [[11.771, -0.259, -0.158], [-0.258, 11.714, 0.072], [-0.147, 0.063, 10.835]], "positions_angstrom": {"O1": [6.88, 5.65, 2.78], "O2": [3.8, 0.93, 8.19], "O3": [10.75, 1.14, 3.87], "O4": [6.19, 8.53, 7.12], "O5": [8.62, 11.17, 3.33], "O6": [0.07, 5.25, 7.31], "O7": [11.25, 5.93, 4.68], "O8": [5.7, 2.17, 9.89], "O9": [7.59, 6.25, 7.73], "O10": [4.79, 5.9, 7.98], "O11": [0.36, 3.97, 9.86], "O12": [8.88, 4.71, 0.42], "O13": [8.34, 9.63, 6.53], "O14": [4.68, 4.22, 3.54], "O15": [10.03, 8.7, 3.91], "O16": [6.92, 3.32, 1.42], "O17": [3.72, 3.0, 0.75], "O18": [0.02, 7.33, 10.18], "O19": [7.99, 8.76, 2.0], "O20": [2.47, 4.02, 6.28], "O21": [2.38, 10.32, 9.46], "O22": [5.54, 10.63, 3.24], "O23": [1.29, 1.76, 7.26], "O24": [2.24, 11.01, 6.67], "O25": [1.93, 5.25, 3.95], "O26": [4.18, 1.75, 5.39], "O27": [5.2, 10.63, 8.81], "O28": [0.22, 9.36, 5.98], "O29": [8.71, 3.28, 3.51], "O30": [5.91, 9.42, 0.52], "O31": [2.63, 3.12, 8.89], "O32": [11.24, 0.87, 9.79], "O33": [4.19, 6.58, 5.5], "O34": [7.0, 7.18, 4.82], "O35": [10.67, 11.43, 1.7], "O36": [6.95, 1.12, 4.34], "O37": [3.32, 9.97, 1.47], "O38": [2.08, 2.46, 3.25], "O39": [4.24, 0.28, 0.14], "O40": [1.94, 1.11, 10.06], "O41": [7.75, 3.27, 7.35], "O42": [1.88, 0.48, 1.67], "O43": [-0.07, 3.37, 5.35], "O44": [5.27, 11.01, 6.23], "O45": [9.28, 1.61, 5.73], "O46": [8.77, 1.92, 9.84], "O47": [9.37, 9.86, 0.3], "O48": [9.12, 7.62, 10.1], "O49": [10.74, 8.2, 1.55], "O50": [4.25, 6.86, 3.08], "O51": [7.81, 0.35, 7.66], "O52": [9.7, 5.87, 2.59], "O53": [6.9, 6.97, 10.6], "O54": [10.74, 9.3, 8.57], "O55": [1.86, 6.74, 6.01], "O56": [1.03, 7.52, 3.08], "O57": [8.87, 1.57, 1.63], "O58": [0.51, 10.06, 0.28], "O59": [6.21, 4.84, 5.71], "O60": [0.43, 10.75, 3.52], "O61": [9.99, 5.4, 8.98], "O62": [2.64, 8.86, 4.65], "O63": [4.86, 3.24, 7.58], "O64": [4.79, 1.31, 2.74], "O65": [1.16, 0.84, 4.98], "O66": [9.68, 7.58, 6.49], "O67": [11.65, 2.16, 1.5], "O68": [6.76, 0.35, 0.83], "O69": [10.55, 11.29, 6.5], "O70": [6.91, 4.48, 9.39], "O71": [3.49, 8.67, 7.61], "O72": [2.02, 6.32, 8.67], "O73": [3.15, 11.3, 4.21], "O74": [10.78, 2.15, 7.67], "O75": [7.52, 9.66, 9.23], "Ta76": [7.51, 8.73, 10.9], "Ta77": [8.28, 4.61, 2.24], "Ta78": [7.33, 2.0, 0.21], "Ta79": [5.55, 5.86, 4.2], "Ta80": [9.51, 9.79, 2.37], "Ta81": [8.82, 1.89, 7.7], "Ta82": [6.67, 10.31, 7.66], "Ta83": [0.74, 2.27, 9.05], "Ta84": [3.79, 2.84, 2.63], "Ta85": [1.61, 10.39, 4.97], "Ta86": [8.26, 5.8, 9.72], "Ta87": [5.14, 0.19, 4.53], "Ta88": [2.67, 7.04, 4.08], "Ta89": [10.46, 1.18, 0.57], "Ta90": [0.7, 1.01, 3.05], "Ta91": [11.39, 1.3, 5.82], "Ta92": [3.27, 2.45, 6.86], "Ta93": [0.82, 4.99, 5.5], "Ta94": [3.26, 6.86, 7.36], "Ta95": [0.15, 5.69, 9.08], "Ta96": [8.71, 1.35, 3.82], "Ta97": [3.45, 10.6, 8.03], "Ta98": [10.39, 9.36, 6.75], "Ta99": [3.81, 2.0, 9.96], "Ta100": [5.1, 10.8, 1.44], "Ta101": [10.8, 8.6, 10.43], "Ta102": [10.94, 7.14, 3.25], "Ta103": [6.14, 4.61, 7.6], "Ta104": [2.13, 10.98, 0.42], "Bi105": [7.74, 7.66, 6.42]}}, "gap_in_hse06_ev": 4.88, "gap_in_r2scan_ev": 3.79, "levels": [{"charges": "+1/0", "above_valence_edge_in_hse06_ev": 2.03, "below_conduction_edge_in_hse06_ev": 2.85, "above_valence_edge_in_r2scan_ev": 1.23, "notes_on_hse06": ["Here a carrier lies mainly on the film's atoms beyond the defect's first neighbours at charge +1, in a trap that the film has anyway or that the defect made."]}, {"charges": "0/−1", "above_valence_edge_in_hse06_ev": 2.33, "below_conduction_edge_in_hse06_ev": 2.55, "above_valence_edge_in_r2scan_ev": 1.47, "notes_on_hse06": ["Here neither charge is the lowest anywhere in the gap.", "Here the spin changes on the atoms beside the Bi, and hardly on the Bi itself."]}, {"charges": "−1/−2", "above_valence_edge_in_hse06_ev": 1.52, "below_conduction_edge_in_hse06_ev": 3.36, "above_valence_edge_in_r2scan_ev": 0.61, "notes_on_hse06": ["Here the spin changes on the atoms beside the Bi, and hardly on the Bi itself."]}, {"charges": "−2/−3", "above_valence_edge_in_hse06_ev": 4.65, "below_conduction_edge_in_hse06_ev": 0.23, "above_valence_edge_in_r2scan_ev": 3.93}, {"charges": "0/−2", "above_valence_edge_in_hse06_ev": 1.92, "below_conduction_edge_in_hse06_ev": 2.95, "above_valence_edge_in_r2scan_ev": 1.04}, {"charges": "+1/−2", "above_valence_edge_in_hse06_ev": 1.96, "below_conduction_edge_in_hse06_ev": 2.92, "above_valence_edge_in_r2scan_ev": 1.11, "notes_on_hse06": ["Here a carrier lies mainly on the film's atoms beyond the defect's first neighbours at charge +1, in a trap that the film has anyway or that the defect made."]}], "vertical_levels": [{"from_charge": "−1", "to_charge": "0", "above_valence_edge_in_hse06_ev": 0.14, "below_conduction_edge_in_hse06_ev": 4.74}, {"from_charge": "−1", "to_charge": "−2", "above_valence_edge_in_hse06_ev": 3.53, "below_conduction_edge_in_hse06_ev": 1.35}, {"from_charge": "−3", "to_charge": "−2", "above_valence_edge_in_hse06_ev": 3.31, "below_conduction_edge_in_hse06_ev": 1.57}], "states_in_hse06": [{"charge": "+1", "unpaired_electrons": 1, "carriers": "some trapped elsewhere in the film", "lowest_of_the_charges_tried_at_fermi_levels": "below 1.96 eV", "formation_energy_in_r2scan_ev": 6.77, "correction_included_in_hse06_ev": 0.18, "bonds_of_the_added_Bi": "O at 2.00, O at 2.13, O at 2.45 Å", "new_bonds_between_anions": ["O4–O34 at 1.29 Å"], "atoms_with_most_spin": [{"atom": "O4", "spin": 0.53, "from_the_added_atom_angstrom": 3.4, "bonds": "O at 1.29, Ta at 2.29 Å"}, {"atom": "O34", "spin": 0.44, "from_the_added_atom_angstrom": 2.5, "bonds": "O at 1.29, Bi at 2.45, Ta at 2.60 Å"}], "other_minima": [{"uncorrected_energy_over_this_in_hse06_ev": 0.77, "unpaired_electrons": 1}], "unpaired_electrons_tried_in_either_method": [1], "starts": {"HSE06": 4, "r²SCAN": 16}, "largest_force_ev_per_angstrom": 0.026, "relaxed_positions_of_atoms_that_moved_over_0.15_angstrom": {"O1": [7.07, 5.79, 3.3], "O4": [6.2, 8.41, 6.21], "O6": [-0.04, 5.39, 7.32], "O8": [5.55, 2.42, 9.97], "O9": [7.75, 5.98, 7.95], "O12": [8.77, 4.39, 0.5], "O13": [8.57, 9.85, 6.39], "O15": [9.93, 8.59, 3.84], "O16": [6.76, 3.54, 1.64], "O17": [3.54, 3.04, 0.77], "O22": [5.69, 10.81, 3.07], "O27": [5.32, 10.43, 8.38], "O28": [0.14, 9.55, 5.93], "O29": [8.8, 3.39, 3.63], "O30": [6.12, 9.71, 0.28], "O34": [6.83, 7.55, 5.48], "O36": [6.94, 1.33, 4.21], "O37": [3.54, 10.08, 1.45], "O44": [5.74, 11.0, 5.91], "O48": [9.22, 7.5, 10.22], "O51": [7.9, 0.23, 7.81], "O52": [9.74, 5.88, 2.42], "O54": [10.79, 9.5, 8.71], "O57": [8.83, 1.78, 1.65], "O58": [0.66, 9.92, 0.39], "O59": [6.35, 4.99, 5.86], "O61": [10.06, 5.27, 9.19], "O66": [9.95, 7.63, 6.94], "O68": [6.75, 0.76, 0.72], "O69": [10.65, 11.44, 6.76], "O70": [6.94, 4.31, 9.57], "O75": [7.48, 9.21, 8.86], "Ta76": [7.55, 8.71, 10.7], "Ta77": [8.27, 4.62, 2.4], "Ta78": [7.31, 2.52, 0.16], "Ta79": [5.43, 5.71, 4.29], "Ta82": [6.95, 10.26, 7.33], "Ta86": [8.35, 5.73, 9.85], "Ta98": [10.41, 9.49, 6.87], "Ta100": [5.3, 11.04, 1.27], "Bi105": [8.8, 6.24, 6.11]}}, {"charge": "0", "unpaired_electrons": 0, "formation_energy_in_r2scan_ev": 8.01, "bonds_of_the_added_Bi": "O at 2.03, O at 2.14, O at 2.25 Å", "new_bonds_between_anions": ["O4–O34 at 1.41 Å"], "other_minima": [{"uncorrected_energy_over_this_in_hse06_ev": 0.42, "unpaired_electrons": 0}], "unpaired_electrons_tried_in_either_method": [0], "starts": {"HSE06": 2, "r²SCAN": 26}, "largest_force_ev_per_angstrom": 0.025, "relaxed_positions_of_atoms_that_moved_over_0.15_angstrom": {"O1": [7.13, 5.78, 3.31], "O4": [6.39, 8.33, 6.39], "O8": [5.53, 2.43, 10.0], "O9": [7.73, 5.93, 7.94], "O12": [8.81, 4.4, 0.49], "O13": [8.58, 9.9, 6.32], "O15": [9.95, 8.58, 3.83], "O16": [6.79, 3.55, 1.63], "O17": [3.53, 3.09, 0.78], "O21": [2.52, 10.29, 9.54], "O22": [5.65, 10.85, 3.03], "O27": [5.34, 10.43, 8.37], "O28": [0.15, 9.53, 5.93], "O29": [8.82, 3.37, 3.61], "O30": [6.11, 9.68, 0.26], "O34": [6.92, 7.53, 5.36], "O36": [6.94, 1.31, 4.21], "O37": [3.52, 10.06, 1.42], "O41": [7.64, 3.07, 7.41], "O44": [5.66, 10.99, 5.88], "O48": [9.23, 7.48, 10.23], "O51": [7.89, 0.15, 7.71], "O52": [9.79, 5.86, 2.42], "O54": [10.76, 9.46, 8.67], "O57": [8.82, 1.75, 1.65], "O58": [0.65, 9.94, 0.34], "O59": [6.31, 4.93, 5.87], "O61": [10.06, 5.28, 9.15], "O64": [4.69, 1.47, 2.74], "O66": [9.87, 7.63, 6.87], "O68": [6.74, 0.73, 0.69], "O69": [10.69, 11.41, 6.71], "O70": [6.96, 4.27, 9.58], "O75": [7.51, 9.2, 8.86], "Ta76": [7.55, 8.7, 10.67], "Ta78": [7.31, 2.5, 0.15], "Ta81": [8.78, 1.73, 7.73], "Ta82": [6.88, 10.04, 7.2], "Ta84": [3.68, 2.95, 2.64], "Ta86": [8.35, 5.71, 9.83], "Ta100": [5.29, 11.01, 1.23], "Ta103": [6.15, 4.53, 7.76], "Bi105": [8.64, 6.26, 6.03]}}, {"charge": "−1", "unpaired_electrons": 1, "carriers": "on or beside the defect", "formation_energy_in_r2scan_ev": 9.48, "correction_included_in_hse06_ev": -0.05, "bonds_of_the_added_Bi": "O at 2.12, O at 2.19, O at 2.27, O at 2.44, O at 2.55 Å", "atoms_with_most_spin": [{"atom": "O34", "spin": 0.91, "from_the_added_atom_angstrom": 2.5, "bonds": "Ta at 2.00, Bi at 2.55 Å"}], "other_minima": [{"uncorrected_energy_over_this_in_hse06_ev": -0.06, "unpaired_electrons": 1, "carriers": "some trapped elsewhere in the film"}], "unpaired_electrons_tried_in_either_method": [1], "starts": {"HSE06": 3, "r²SCAN": 30}, "largest_force_ev_per_angstrom": 0.028, "relaxed_positions_of_atoms_that_moved_over_0.15_angstrom": {"O1": [7.0, 5.69, 3.08], "O4": [6.42, 8.38, 6.86], "O8": [5.58, 2.4, 9.89], "O9": [7.7, 6.06, 7.97], "O12": [8.72, 4.36, 0.45], "O13": [8.59, 9.68, 6.43], "O15": [9.92, 8.58, 3.9], "O16": [6.73, 3.46, 1.59], "O22": [5.71, 10.79, 3.11], "O24": [2.38, 10.96, 6.65], "O25": [1.77, 5.21, 3.99], "O27": [5.32, 10.5, 8.55], "O28": [0.2, 9.55, 6.02], "O29": [8.76, 3.36, 3.65], "O30": [6.11, 9.71, 0.4], "O34": [6.34, 7.62, 4.3], "O36": [6.94, 1.27, 4.27], "O37": [3.54, 10.11, 1.45], "O41": [7.66, 3.15, 7.36], "O44": [5.59, 10.97, 6.01], "O48": [9.22, 7.53, 10.26], "O50": [4.02, 6.68, 3.02], "O51": [7.96, 0.21, 7.71], "O52": [9.71, 5.83, 2.39], "O54": [10.84, 9.59, 8.83], "O57": [8.84, 1.79, 1.65], "O58": [0.72, 9.88, 0.45], "O59": [6.36, 5.17, 5.79], "O61": [10.06, 5.3, 9.24], "O62": [2.49, 8.8, 4.61], "O63": [4.87, 3.33, 7.38], "O66": [10.03, 7.63, 7.08], "O68": [6.77, 0.75, 0.68], "O69": [10.61, 11.42, 6.72], "O70": [6.93, 4.33, 9.51], "O75": [7.58, 9.41, 9.07], "Ta78": [7.31, 2.53, 0.09], "Ta79": [5.4, 5.86, 4.19], "Ta82": [6.83, 10.11, 7.42], "Ta88": [2.52, 6.98, 4.08], "Ta98": [10.46, 9.44, 6.98], "Ta100": [5.3, 11.08, 1.32], "Bi105": [8.09, 7.31, 6.12]}}, {"charge": "−2", "unpaired_electrons": 0, "carriers": "on or beside the defect", "lowest_of_the_charges_tried_at_fermi_levels": "above 1.96 eV and below 4.65 eV", "formation_energy_in_r2scan_ev": 10.09, "correction_included_in_hse06_ev": 0.06, "bonds_of_the_added_Bi": "O at 2.08, O at 2.14, O at 2.27, O at 2.44, O at 2.54 Å", "unpaired_electrons_tried_in_either_method": [0, 2], "starts": {"HSE06": 2, "r²SCAN": 30}, "largest_force_ev_per_angstrom": 0.035, "relaxed_positions_of_atoms_that_moved_over_0.15_angstrom": {"O1": [7.04, 5.48, 3.06], "O4": [6.46, 8.63, 6.9], "O6": [0.02, 5.09, 7.2], "O7": [11.13, 5.79, 4.64], "O8": [5.58, 2.34, 9.81], "O9": [7.59, 6.21, 8.1], "O11": [0.4, 4.19, 9.63], "O12": [8.65, 4.26, 0.41], "O13": [8.98, 9.28, 6.7], "O15": [9.99, 8.42, 3.95], "O16": [6.62, 3.41, 1.57], "O18": [0.11, 7.32, 10.35], "O19": [8.18, 8.73, 2.18], "O21": [2.44, 10.49, 9.38], "O22": [5.6, 10.78, 3.21], "O24": [2.19, 10.89, 6.58], "O27": [5.21, 10.46, 8.83], "O29": [8.65, 3.24, 3.85], "O30": [6.22, 9.71, 0.63], "O31": [2.71, 3.23, 8.81], "O32": [11.23, 1.25, 9.92], "O34": [6.49, 7.62, 4.39], "O35": [10.59, 11.66, 1.63], "O36": [6.96, 1.03, 4.49], "O37": [3.56, 10.11, 1.34], "O39": [4.26, 0.44, 0.14], "O40": [1.92, 1.27, 10.1], "O42": [1.8, 0.36, 1.74], "O43": [0.03, 3.25, 5.25], "O44": [5.05, 11.04, 6.31], "O45": [9.33, 1.4, 5.82], "O47": [9.46, 9.85, 0.48], "O48": [9.22, 7.56, 10.31], "O49": [10.84, 8.25, 1.66], "O50": [4.13, 6.81, 2.97], "O52": [9.69, 5.64, 2.36], "O53": [7.01, 6.93, 10.94], "O54": [10.91, 9.68, 8.98], "O56": [0.92, 7.24, 2.95], "O57": [8.83, 2.0, 1.7], "O58": [0.8, 9.87, 0.48], "O59": [6.43, 5.34, 5.84], "O60": [-0.01, 10.71, 3.53], "O61": [9.94, 5.32, 9.19], "O62": [2.37, 8.86, 4.31], "O63": [4.96, 3.37, 7.34], "O66": [11.01, 7.37, 7.64], "O67": [11.63, 2.35, 1.64], "O68": [6.79, 0.76, 0.72], "O69": [10.94, 11.23, 6.69], "O70": [6.86, 4.36, 9.52], "O72": [1.92, 6.47, 8.53], "O75": [7.63, 9.5, 9.32], "Ta76": [7.66, 8.71, 11.16], "Ta77": [8.25, 4.32, 2.37], "Ta78": [7.25, 2.54, 0.06], "Ta79": [5.51, 6.09, 4.14], "Ta80": [9.76, 9.83, 2.5], "Ta82": [6.75, 10.18, 7.88], "Ta83": [0.72, 2.51, 9.02], "Ta85": [1.43, 10.38, 4.86], "Ta88": [2.55, 6.98, 4.01], "Ta89": [10.38, 1.47, 0.64], "Ta95": [-0.04, 6.1, 8.77], "Ta96": [8.68, 1.29, 3.96], "Ta97": [3.49, 10.74, 7.88], "Ta98": [10.76, 9.26, 7.15], "Ta99": [3.73, 2.15, 10.03], "Ta100": [5.29, 11.12, 1.41], "Ta101": [10.94, 8.6, 10.58], "Ta102": [10.85, 6.91, 3.17], "Ta103": [6.18, 4.76, 7.65], "Bi105": [7.89, 7.42, 6.01]}}, {"charge": "−3", "unpaired_electrons": 1, "carriers": "on or beside the defect", "lowest_of_the_charges_tried_at_fermi_levels": "above 4.65 eV", "formation_energy_in_r2scan_ev": 14.02, "correction_included_in_hse06_ev": 0.19, "bonds_of_the_added_Bi": "O at 2.11, O at 2.22, O at 2.58 Å", "atoms_with_most_spin": [{"atom": "Bi105", "spin": 0.64}], "other_minima": [{"uncorrected_energy_over_this_in_hse06_ev": 0.22, "unpaired_electrons": 1}], "unpaired_electrons_tried_in_either_method": [1], "starts": {"HSE06": 3, "r²SCAN": 43}, "largest_force_ev_per_angstrom": 0.034, "relaxed_positions_of_atoms_that_moved_over_0.15_angstrom": {"O1": [6.57, 5.23, 2.73], "O4": [6.46, 8.77, 6.75], "O5": [8.77, 11.18, 3.49], "O6": [-0.23, 5.54, 7.24], "O7": [11.16, 5.65, 4.35], "O8": [5.78, 2.49, 9.91], "O9": [8.86, 6.2, 3.73], "O11": [0.52, 4.12, 9.57], "O12": [8.16, 4.1, 0.63], "O13": [8.94, 9.42, 7.13], "O14": [4.43, 4.09, 3.61], "O15": [10.25, 8.47, 3.87], "O16": [6.03, 2.85, 1.77], "O18": [0.32, 7.06, 10.65], "O19": [8.24, 8.68, 2.42], "O21": [2.54, 10.42, 9.37], "O24": [2.16, 10.87, 6.67], "O25": [1.81, 5.13, 4.03], "O27": [5.32, 10.46, 8.75], "O28": [0.14, 9.34, 6.15], "O29": [8.62, 3.29, 3.66], "O30": [6.07, 9.45, 0.84], "O32": [11.29, 1.16, 9.94], "O33": [3.97, 6.51, 5.37], "O34": [6.18, 7.5, 4.08], "O35": [10.67, 11.61, 1.65], "O37": [3.45, 10.05, 1.43], "O38": [2.15, 2.37, 3.04], "O41": [7.69, 3.19, 7.51], "O42": [1.71, 0.28, 1.65], "O43": [-0.06, 3.35, 5.58], "O44": [4.91, 11.05, 6.28], "O45": [9.27, 1.44, 5.83], "O47": [9.14, 10.05, 0.66], "O48": [9.25, 7.61, 10.36], "O50": [3.86, 6.68, 2.85], "O51": [7.96, 0.16, 7.82], "O52": [9.81, 5.71, 1.53], "O53": [7.18, 6.84, 11.37], "O54": [10.87, 9.98, 9.25], "O55": [1.68, 6.8, 5.93], "O56": [0.8, 7.19, 2.83], "O57": [8.77, 1.64, 1.76], "O58": [0.94, 9.64, 0.39], "O59": [6.34, 5.2, 5.68], "O60": [-0.02, 10.77, 3.59], "O61": [10.06, 5.26, 9.48], "O62": [2.18, 8.82, 4.38], "O63": [4.95, 3.34, 7.38], "O64": [4.62, 0.98, 2.66], "O66": [11.18, 7.69, 8.38], "O67": [11.55, 2.33, 1.6], "O69": [10.9, 11.32, 6.83], "O70": [7.35, 5.46, 8.88], "O73": [2.99, 11.17, 4.28], "O75": [7.47, 9.16, 9.48], "Ta76": [7.62, 8.7, 11.4], "Ta77": [8.33, 4.82, 2.63], "Ta78": [7.16, 2.22, 0.55], "Ta79": [5.26, 5.95, 3.99], "Ta80": [9.83, 9.91, 2.51], "Ta81": [8.8, 1.81, 7.93], "Ta82": [6.96, 10.02, 7.97], "Ta84": [3.94, 2.73, 2.48], "Ta85": [1.33, 10.35, 5.0], "Ta86": [8.49, 5.76, 10.36], "Ta87": [4.93, 0.12, 4.56], "Ta88": [2.34, 6.94, 3.92], "Ta89": [10.36, 1.37, 0.62], "Ta93": [0.66, 5.06, 5.57], "Ta94": [3.24, 6.86, 7.2], "Ta95": [0.13, 5.98, 9.02], "Ta97": [3.59, 10.64, 7.86], "Ta98": [10.74, 9.47, 7.44], "Ta100": [5.16, 10.91, 1.58], "Ta101": [11.1, 8.39, 10.39], "Ta102": [10.66, 6.88, 2.93], "Ta103": [6.21, 4.72, 7.43], "Bi105": [7.85, 8.29, 5.09]}}]}